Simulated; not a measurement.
{"formula": "Zn2NiSeO6", "space_group": "C2/c", "property": "effective masses", "method": {"name": "r²SCAN+U without spin–orbit coupling or phonons, as the bare bands' conductivity masses, averaged over each edge's carriers at 300 K", "program": "The DFT code and BoltzTraP2 26.3.1", "known_error": "We have no test on magnets, whose masses depend strongly on the functional and the U."}, "notes": ["A carrier's mass is the harmonic mean over directions.", "The distance to the next band is the least at one k-point, among the states within 0.1 eV of the edge.", "A density-of-states mass is that of one band with both spins which would hold as many carriers.", "The moments are held in their order, which a real crystal may have lost at 300 K. Another order, even of nearly the same energy, can halve or double a heavy mass.", "These masses can depend strongly on the U, and with the same U two codes differed by a quarter in one of our tests. Real carriers in such a crystal may hop as small polarons, which are left out.", "Coordinates of k are in the reciprocal axes of the conventional cell.", "The remaining notes are on the crystal's structure and ground state.", "In our tests on oxides of divalent Mn or Ni, the gap in r²SCAN with a U was mostly too narrow, by up to 1.8 eV.", "r²SCAN+U can choose the wrong magnetic order, or give one to a crystal that really has none."], "caution": "Some of these results are doubtful; see the notes after them.", "structure": {"cell": {"a": 9.399, "b": 8.744, "c": 5.152, "beta": 96.38}, "sites": [["Zn", "8f", 0.1832, 0.0987, 0.2902], ["Ni", "4e", 0, 0.4155, 0.25], ["Se", "4e", 0, 0.76, 0.25], ["O", "8f", 0.1024, 0.2556, 0.061], ["O", "8f", 0.1089, 0.3994, 0.6245], ["O", "8f", 0.1202, 0.1017, 0.6419]], "relaxed_in": "r²SCAN+U (U = 2.4 eV on Ni)", "starting_structure": "a calculated one from the Alexandria database"}, "values": {"electron_mass_mₑ": 0.33, "electron_masses_by_direction_mₑ": {"at 17° from a": 0.29, "along b": 0.34, "at 17° from the normal to the ab plane": 0.37}, "electron_density_of_states_mass_mₑ": 0.21, "effective_density_of_conduction_states_at_300_K_per_cm3": 2.4e+18, "conduction_bottom_at": "Γ", "distance_to_the_next_conduction_band_of_its_spin_eV": 1.73, "distance_to_the_conduction_bottom_of_the_other_spin_eV": 0.07, "hole_mass_mₑ": 2.8, "hole_masses_by_direction_mₑ": {"along b": 2.0, "at 6° from [10−1]": 2.3, "at 27° from [101]": 8.1}, "hole_density_of_states_mass_mₑ": 2.5, "effective_density_of_valence_states_at_300_K_per_cm3": 1e+20, "valence_top_at": "zone-boundary point k = (1, 0, 0)", "distance_to_the_next_valence_band_of_its_spin_eV": 0.0, "distance_to_the_valence_top_of_the_other_spin_eV": 0.57}, "ground_state": {"method": "r²SCAN+U", "program": "dft", "energy_above_hull_meV_per_atom": 35, "magnetic_order": "ferromagnetic", "kind_of_order_is_decided_in_this_method": false}, "notes_on_the_results": {"notes": ["The gap of these bands, 1.37 eV, is well under HSE06's, 2.56, but HSE06 can overstate the gaps of such compounds, so either may be the nearer.", "The remaining notes are on the crystal's structure and ground state.", "The magnetic order is undecided, since the lowest states are too close to rank with confidence.", "The gap depends on the order: in r²SCAN+U and on the same k-points, another state, with opposed spins and no net moment, has a gap that is 0.14 eV wider."]}, "run_times": {"this_property": ["r²SCAN+U single point with band energies, 6 runs (20 atoms, 224 k-points, spin-polarised): from 29 s (bands at 1 k-point) to 62 s (bands at 257 k-points) on 16 vCPUs (AMD EPYC), summing to 4.5 min.", "BoltzTraP2, band interpolation and Boltzmann transport (20 atoms, 6 bands, 593 irreducible k-points): 10 s on 4 vCPUs (AMD EPYC).", "Together these used 73 vCPU-minutes."]}}